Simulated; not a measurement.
{"material": "Si₀.₆₈₇₅Ge₀.₂₅Sn₀.₀₆₂₅/Si₀.₄₃₇₅Ge₀.₅₆₂₅ on Si(110)", "family": "junctions of silicon, germanium and tin", "design": {"substrate": "Si", "face": "110", "first": "Si0.6875Ge0.25Sn0.0625", "second": "Si0.4375Ge0.5625"}, "junction": "Si₀.₆₈₇₅Ge₀.₂₅Sn₀.₀₆₂₅/Si₀.₄₃₇₅Ge₀.₅₆₂₅ on Si(110)", "substrate": "Si", "face": "110", "method": "VASP. Each layer is strained to the substrate's lattice and relaxed in r²SCAN+rVV10. Its band edges are HSE06's, plus the shift that spin–orbit coupling gives the valence edge in r²SCAN. A superlattice of the two, relaxed in r²SCAN, lines them up. An alloy's conduction edge is the centre of its lowest unfolded valley. Its valence edge comes from the centre of its cell's three top levels, split again by the standard three-band formula, with its parents' calculated splitting under this strain and the cell's own strength of spin–orbit coupling.", "check_against_measurements": {"summary": "Against 19 measured junctions on (001), the barrier for holes missed by 0.10 eV on average, which passed narrowly. Most were measured by only one laboratory each, 17 have pure silicon as one side, and only three differ in tin, by up to 10%. The four barriers for electrons all join silicon to alloys with at most 35% germanium, so those in germanium-rich or tin alloys are unchecked, as are junctions of germanium with its tin alloys, the (110) face and the gaps.", "properties": {"barrier for holes": {"bar": "met", "least_change_taken_as_resolved": "0.2 eV"}, "barrier for electrons": {"bar": "missed, with only four measured junctions against the six needed, though those were 0.05 eV off on average", "least_change_taken_as_resolved": "0.2 eV"}}}, "limits": "The atoms are at rest and the interfaces abrupt. Each layer is taken as coherent and uniform, whether or not it could be grown so. This method's gaps are mostly too small, by up to about 0.3 eV in cubic III–V compounds, 0.5 in cubic II–VI ones and 0.9 in ZnO, so it can close a narrow gap that is really open. Against the centre of the top levels in cells of 256 atoms, in r²SCAN without spin–orbit coupling, an alloy's valence edge was mostly within 0.04 eV, but up to 0.12 too low in alloys of very unlike anions, whose highest, partly localised level lay up to 0.18 above it. The small cell also mixes the valleys, so the conduction edge can lie 0.3 eV above the cell's lowest level, and is then uncertain by about 0.1.", "definition": "A barrier is the step in energy that a carrier meets in passing from the first layer into the second, as the mean of the superlattice's two interfaces. For electrons it is the second layer's conduction edge less the first's, and for holes the first layer's valence edge less the second's.", "barriers_eV": {"HSE06": {"electrons": 0.15, "holes": -0.09}, "HSE06 with spin–orbit coupling": {"electrons": 0.15, "holes": -0.097}}, "alignment_as_calculated": "of type II, with electrons in the first layer and holes in the second, whose edges lie 0.49 eV apart, though its smaller barrier is near enough to zero for the method's error to change the type", "first_layer": {"material": "Si0.6875Ge0.25Sn0.0625", "cell": "one special quasirandom structure of 32 atoms", "unstrained_a_by_Vegards_law_A": 5.555, "mean_strain_in_plane_percent": -2.21, "strain_along_growth_axis_percent": 1.02, "mean_tensile_stress_in_plane_GPa": -4.4, "mean_bond_lengths_A": {"Ge–Ge": 2.416, "Ge–Sn": 2.538, "Si–Ge": 2.378, "Si–Si": 2.339, "Si–Sn": 2.517}, "band_gap_eV": {"HSE06": 0.625, "HSE06 with spin–orbit coupling": 0.586}, "HSE06_valleys_above_conduction_edge_eV": {"Δ": [0.27, 0.27, 0.0], "X": [0.34, 0.32, 0.0], "L": [1.19, 1.18, 0.77, 0.74], "Γ": [1.93]}, "splitting_of_top_two_valence_bands_from_its_parents_under_this_strain_eV": 0.106, "small_cells_own_highest_level_above_the_valence_edge_eV": 0.042, "structure_before_relaxing": {"cell_A": [[7.682, 0.0, 0.0], [0.0, 10.864, 0.0], [0.0, 0.0, 7.962]], "symbols": ["Si", "Si", "Si", "Si", "Si", "Si", "Ge", "Si", "Si", "Si", "Si", "Ge", "Si", "Sn", "Ge", "Si", "Si", "Si", "Si", "Si", "Ge", "Ge", "Sn", "Si", "Si", "Ge", "Si", "Ge", "Si", "Si", "Si", "Ge"], "positions_A": [[0.0, 0.0, 0.995], [0.0, 1.358, 2.986], [1.92, 2.716, 2.986], [1.92, 4.074, 0.995], [0.0, 0.0, 4.976], [0.0, 1.358, 6.967], [1.92, 2.716, 6.967], [1.92, 4.074, 4.976], [0.0, 5.432, 0.995], [0.0, 6.79, 2.986], [1.92, 8.148, 2.986], [1.92, 9.506, 0.995], [0.0, 5.432, 4.976], [0.0, 6.79, 6.967], [1.92, 8.148, 6.967], [1.92, 9.506, 4.976], [3.841, 0.0, 0.995], [3.841, 1.358, 2.986], [5.762, 2.716, 2.986], [5.762, 4.074, 0.995], [3.841, 0.0, 4.976], [3.841, 1.358, 6.967], [5.762, 2.716, 6.967], [5.762, 4.074, 4.976], [3.841, 5.432, 0.995], [3.841, 6.79, 2.986], [5.762, 8.148, 2.986], [5.762, 9.506, 0.995], [3.841, 5.432, 4.976], [3.841, 6.79, 6.967], [5.762, 8.148, 6.967], [5.762, 9.506, 4.976]]}, "structure_after_relaxing": {"cell_A": [[7.682, 0.0, 0.0], [0.0, 10.864, 0.0], [0.0, 0.0, 7.936]], "symbols": ["Si", "Si", "Si", "Si", "Si", "Si", "Ge", "Si", "Si", "Si", "Si", "Ge", "Si", "Sn", "Ge", "Si", "Si", "Si", "Si", "Si", "Ge", "Ge", "Sn", "Si", "Si", "Ge", "Si", "Ge", "Si", "Si", "Si", "Ge"], "positions_A": [[0.011, 0.03, 1.011], [0.004, 1.368, 2.976], [1.939, 2.714, 2.971], [1.933, 4.057, 1.039], [0.032, 0.009, 4.937], [0.091, 1.241, 6.939], [1.886, 2.758, 6.947], [1.938, 4.051, 4.913], [0.02, 5.377, 1.144], [0.019, 6.794, 2.978], [1.893, 8.153, 3.002], [1.926, 9.512, 1.058], [0.016, 5.366, 4.808], [-0.019, 6.717, 6.943], [2.022, 8.232, 6.923], [1.904, 9.497, 4.904], [3.828, 0.026, 1.053], [3.84, 1.383, 2.949], [5.745, 2.708, 2.973], [5.75, 4.134, 1.136], [3.805, 0.013, 4.888], [3.755, 1.266, 6.965], [5.796, 2.768, 6.945], [5.745, 4.123, 4.815], [3.825, 5.453, 0.997], [3.821, 6.797, 2.981], [5.787, 8.131, 2.975], [5.752, 9.515, 1.015], [3.83, 5.446, 4.956], [3.859, 6.754, 6.941], [5.657, 8.209, 6.951], [5.774, 9.492, 4.942]]}}, "second_layer": {"material": "Si0.4375Ge0.5625", "cell": "one special quasirandom structure of 32 atoms", "unstrained_a_by_Vegards_law_A": 5.555, "mean_strain_in_plane_percent": -2.21, "strain_along_growth_axis_percent": 0.9, "mean_tensile_stress_in_plane_GPa": -4.3, "mean_bond_lengths_A": {"Ge–Ge": 2.412, "Si–Ge": 2.373, "Si–Si": 2.333}, "band_gap_eV": {"HSE06": 0.686, "HSE06 with spin–orbit coupling": 0.64}, "HSE06_valleys_above_conduction_edge_eV": {"Δ": [0.25, 0.25, 0.0], "X": [0.36, 0.37, 0.01], "L": [0.91, 0.91, 0.51, 0.5], "Γ": [1.67]}, "splitting_of_top_two_valence_bands_from_its_parents_under_this_strain_eV": 0.107, "small_cells_own_highest_level_above_the_valence_edge_eV": -0.006, "structure_before_relaxing": {"cell_A": [[7.682, 0.0, 0.0], [0.0, 10.864, 0.0], [0.0, 0.0, 7.962]], "symbols": ["Si", "Ge", "Ge", "Si", "Ge", "Si", "Ge", "Si", "Si", "Si", "Ge", "Si", "Ge", "Si", "Ge", "Ge", "Ge", "Ge", "Si", "Si", "Ge", "Ge", "Si", "Ge", "Ge", "Ge", "Si", "Ge", "Ge", "Si", "Si", "Ge"], "positions_A": [[0.0, 0.0, 0.995], [0.0, 1.358, 2.986], [1.92, 2.716, 2.986], [1.92, 4.074, 0.995], [0.0, 0.0, 4.976], [0.0, 1.358, 6.967], [1.92, 2.716, 6.967], [1.92, 4.074, 4.976], [0.0, 5.432, 0.995], [0.0, 6.79, 2.986], [1.92, 8.148, 2.986], [1.92, 9.506, 0.995], [0.0, 5.432, 4.976], [0.0, 6.79, 6.967], [1.92, 8.148, 6.967], [1.92, 9.506, 4.976], [3.841, 0.0, 0.995], [3.841, 1.358, 2.986], [5.762, 2.716, 2.986], [5.762, 4.074, 0.995], [3.841, 0.0, 4.976], [3.841, 1.358, 6.967], [5.762, 2.716, 6.967], [5.762, 4.074, 4.976], [3.841, 5.432, 0.995], [3.841, 6.79, 2.986], [5.762, 8.148, 2.986], [5.762, 9.506, 0.995], [3.841, 5.432, 4.976], [3.841, 6.79, 6.967], [5.762, 8.148, 6.967], [5.762, 9.506, 4.976]]}, "structure_after_relaxing": {"cell_A": [[7.682, 0.0, 0.0], [0.0, 10.864, 0.0], [0.0, 0.0, 7.927]], "symbols": ["Si", "Ge", "Ge", "Si", "Ge", "Si", "Ge", "Si", "Si", "Si", "Ge", "Si", "Ge", "Si", "Ge", "Ge", "Ge", "Ge", "Si", "Si", "Ge", "Ge", "Si", "Ge", "Ge", "Ge", "Si", "Ge", "Ge", "Si", "Si", "Ge"], "positions_A": [[0.013, 0.011, 0.962], [-0.019, 1.349, 2.938], [1.913, 2.786, 2.967], [1.89, 4.106, 0.984], [-0.017, 0.04, 4.984], [-0.021, 1.352, 6.968], [1.881, 2.757, 6.943], [1.907, 4.084, 4.963], [-0.014, 5.443, 0.99], [-0.023, 6.761, 2.94], [1.88, 8.163, 2.933], [1.89, 9.517, 0.981], [0.012, 5.475, 4.954], [-0.021, 6.761, 6.967], [1.913, 8.133, 6.974], [1.908, 9.488, 4.961], [3.828, -0.014, 0.99], [3.863, 1.38, 2.961], [5.773, 2.751, 2.937], [5.794, 4.053, 0.985], [3.858, 0.011, 4.954], [3.862, 1.38, 6.947], [5.797, 2.728, 6.972], [5.775, 4.023, 4.96], [3.856, 5.416, 0.961], [3.859, 6.787, 2.962], [5.795, 8.132, 2.964], [5.796, 9.46, 0.984], [3.828, 5.444, 4.985], [3.862, 6.787, 6.949], [5.77, 8.107, 6.944], [5.775, 9.43, 4.96]]}}, "superlattice_before_relaxing": {"cell_A": [[7.682, 0.0, 0.0], [0.0, 10.864, 0.0], [0.0, 0.0, 31.725]], "symbols": ["Si", "Si", "Si", "Si", "Si", "Si", "Ge", "Si", "Si", "Si", "Si", "Ge", "Si", "Sn", "Ge", "Si", "Si", "Si", "Si", "Si", "Ge", "Ge", "Sn", "Si", "Si", "Ge", "Si", "Ge", "Si", "Si", "Si", "Ge", "Si", "Si", "Si", "Si", "Si", "Si", "Ge", "Si", "Si", "Si", "Si", "Ge", "Si", "Sn", "Ge", "Si", "Si", "Si", "Si", "Si", "Ge", "Ge", "Sn", "Si", "Si", "Ge", "Si", "Ge", "Si", "Si", "Si", "Ge", "Si", "Ge", "Ge", "Si", "Ge", "Si", "Ge", "Si", "Si", "Si", "Ge", "Si", "Ge", "Si", "Ge", "Ge", "Ge", "Ge", "Si", "Si", "Ge", "Ge", "Si", "Ge", "Ge", "Ge", "Si", "Ge", "Ge", "Si", "Si", "Ge", "Si", "Ge", "Ge", "Si", "Ge", "Si", "Ge", "Si", "Si", "Si", "Ge", "Si", "Ge", "Si", "Ge", "Ge", "Ge", "Ge", "Si", "Si", "Ge", "Ge", "Si", "Ge", "Ge", "Ge", "Si", "Ge", "Ge", "Si", "Si", "Ge"], "positions_A": [[0.011, 0.03, 1.011], [0.004, 1.368, 2.976], [1.939, 2.714, 2.971], [1.933, 4.057, 1.039], [0.032, 0.009, 4.937], [0.091, 1.241, 6.939], [1.886, 2.758, 6.947], [1.938, 4.051, 4.913], [0.02, 5.377, 1.144], [0.019, 6.794, 2.978], [1.893, 8.153, 3.002], [1.926, 9.512, 1.058], [0.016, 5.366, 4.808], [7.663, 6.717, 6.943], [2.022, 8.232, 6.923], [1.904, 9.497, 4.904], [3.828, 0.026, 1.053], [3.84, 1.383, 2.949], [5.745, 2.708, 2.973], [5.75, 4.134, 1.136], [3.805, 0.013, 4.888], [3.755, 1.266, 6.965], [5.796, 2.768, 6.945], [5.745, 4.123, 4.815], [3.825, 5.453, 0.997], [3.821, 6.797, 2.981], [5.787, 8.131, 2.975], [5.752, 9.515, 1.015], [3.83, 5.446, 4.956], [3.859, 6.754, 6.941], [5.657, 8.209, 6.951], [5.774, 9.492, 4.942], [0.011, 0.03, 8.946], [0.004, 1.368, 10.912], [1.939, 2.714, 10.907], [1.933, 4.057, 8.975], [0.032, 0.009, 12.872], [0.091, 1.241, 14.874], [1.886, 2.758, 14.883], [1.938, 4.051, 12.848], [0.02, 5.377, 9.08], [0.019, 6.794, 10.914], [1.893, 8.153, 10.938], [1.926, 9.512, 8.994], [0.016, 5.366, 12.744], [7.663, 6.717, 14.878], [2.022, 8.232, 14.859], [1.904, 9.497, 12.84], [3.828, 0.026, 8.989], [3.84, 1.383, 10.884], [5.745, 2.708, 10.909], [5.75, 4.134, 9.072], [3.805, 0.013, 12.824], [3.755, 1.266, 14.901], [5.796, 2.768, 14.881], [5.745, 4.123, 12.751], [3.825, 5.453, 8.933], [3.821, 6.797, 10.916], [5.787, 8.131, 10.911], [5.752, 9.515, 8.951], [3.83, 5.446, 12.892], [3.859, 6.754, 14.877], [5.657, 8.209, 14.886], [5.774, 9.492, 12.878], [0.013, 0.011, 16.833], [7.663, 1.349, 18.81], [1.913, 2.786, 18.839], [1.89, 4.106, 16.856], [7.665, 0.04, 20.855], [7.661, 1.352, 22.84], [1.881, 2.757, 22.815], [1.907, 4.084, 20.834], [7.668, 5.443, 16.862], [7.659, 6.761, 18.812], [1.88, 8.163, 18.805], [1.89, 9.517, 16.853], [0.012, 5.475, 20.826], [7.661, 6.761, 22.838], [1.913, 8.133, 22.846], [1.908, 9.488, 20.833], [3.828, 10.85, 16.862], [3.863, 1.38, 18.833], [5.773, 2.751, 18.809], [5.794, 4.053, 16.857], [3.858, 0.011, 20.825], [3.862, 1.38, 22.819], [5.797, 2.728, 22.844], [5.775, 4.023, 20.832], [3.856, 5.416, 16.833], [3.859, 6.787, 18.833], [5.795, 8.132, 18.835], [5.796, 9.46, 16.856], [3.828, 5.444, 20.857], [3.862, 6.787, 22.82], [5.77, 8.107, 22.816], [5.775, 9.43, 20.832], [0.013, 0.011, 24.76], [7.663, 1.349, 26.737], [1.913, 2.786, 26.766], [1.89, 4.106, 24.782], [7.665, 0.04, 28.782], [7.661, 1.352, 30.766], [1.881, 2.757, 30.741], [1.907, 4.084, 28.761], [7.668, 5.443, 24.788], [7.659, 6.761, 26.739], [1.88, 8.163, 26.732], [1.89, 9.517, 24.78], [0.012, 5.475, 28.752], [7.661, 6.761, 30.765], [1.913, 8.133, 30.772], [1.908, 9.488, 28.76], [3.828, 10.85, 24.789], [3.863, 1.38, 26.759], [5.773, 2.751, 26.736], [5.794, 4.053, 24.783], [3.858, 0.011, 28.752], [3.862, 1.38, 30.745], [5.797, 2.728, 30.77], [5.775, 4.023, 28.759], [3.856, 5.416, 24.76], [3.859, 6.787, 26.76], [5.795, 8.132, 26.762], [5.796, 9.46, 24.782], [3.828, 5.444, 28.784], [3.862, 6.787, 30.747], [5.77, 8.107, 30.743], [5.775, 9.43, 28.758]]}, "superlattice_after_relaxing": {"cell_A": [[7.682, 0.0, 0.0], [0.0, 10.864, 0.0], [0.0, 0.0, 31.725]], "symbols": ["Si", "Si", "Si", "Si", "Si", "Si", "Ge", "Si", "Si", "Si", "Si", "Ge", "Si", "Sn", "Ge", "Si", "Si", "Si", "Si", "Si", "Ge", "Ge", "Sn", "Si", "Si", "Ge", "Si", "Ge", "Si", "Si", "Si", "Ge", "Si", "Si", "Si", "Si", "Si", "Si", "Ge", "Si", "Si", "Si", "Si", "Ge", "Si", "Sn", "Ge", "Si", "Si", "Si", "Si", "Si", "Ge", "Ge", "Sn", "Si", "Si", "Ge", "Si", "Ge", "Si", "Si", "Si", "Ge", "Si", "Ge", "Ge", "Si", "Ge", "Si", "Ge", "Si", "Si", "Si", "Ge", "Si", "Ge", "Si", "Ge", "Ge", "Ge", "Ge", "Si", "Si", "Ge", "Ge", "Si", "Ge", "Ge", "Ge", "Si", "Ge", "Ge", "Si", "Si", "Ge", "Si", "Ge", "Ge", "Si", "Ge", "Si", "Ge", "Si", "Si", "Si", "Ge", "Si", "Ge", "Si", "Ge", "Ge", "Ge", "Ge", "Si", "Si", "Ge", "Ge", "Si", "Ge", "Ge", "Ge", "Si", "Ge", "Ge", "Si", "Si", "Ge"], "positions_A": [[-0.009, 0.063, 1.039], [0.002, 1.378, 2.995], [1.927, 2.731, 2.947], [1.91, 4.099, 1.027], [0.038, 0.006, 4.931], [0.094, 1.243, 6.92], [1.883, 2.764, 6.924], [1.94, 4.054, 4.891], [-0.005, 5.44, 0.977], [0.011, 6.784, 2.895], [1.89, 8.152, 2.964], [1.909, 9.543, 1.038], [0.019, 5.368, 4.742], [7.66, 6.719, 6.887], [2.024, 8.232, 6.896], [1.907, 9.489, 4.875], [3.85, 0.018, 1.034], [3.841, 1.398, 2.911], [5.757, 2.723, 2.901], [5.774, 4.072, 0.979], [3.8, 0.026, 4.853], [3.754, 1.273, 6.933], [5.8, 2.774, 6.891], [5.744, 4.134, 4.753], [3.848, 5.408, 1.008], [3.831, 6.792, 2.964], [5.792, 8.129, 2.975], [5.774, 9.5, 1.022], [3.829, 5.453, 4.939], [3.861, 6.756, 6.919], [5.655, 8.214, 6.926], [5.771, 9.502, 4.927], [0.01, 0.033, 8.921], [0.003, 1.377, 10.874], [1.938, 2.719, 10.872], [1.93, 4.066, 8.945], [0.035, 0.014, 12.819], [0.096, 1.223, 14.825], [1.869, 2.763, 14.849], [1.932, 4.051, 12.813], [0.017, 5.385, 9.038], [0.016, 6.796, 10.882], [1.894, 8.149, 10.907], [1.926, 9.515, 8.967], [0.016, 5.37, 12.718], [7.664, 6.704, 14.872], [2.013, 8.242, 14.835], [1.899, 9.496, 12.806], [3.83, 0.03, 8.954], [3.839, 1.388, 10.845], [5.745, 2.716, 10.881], [5.751, 4.133, 9.032], [3.799, 0.016, 12.781], [3.749, 1.291, 14.844], [5.811, 2.76, 14.876], [5.749, 4.122, 12.737], [3.827, 5.452, 8.9], [3.823, 6.793, 10.88], [5.785, 8.132, 10.881], [5.753, 9.517, 8.925], [3.827, 5.441, 12.85], [3.857, 6.778, 14.801], [5.666, 8.202, 14.833], [5.777, 9.502, 12.839], [0.031, -0.025, 16.806], [7.663, 1.341, 18.788], [1.925, 2.767, 18.863], [1.909, 4.066, 16.869], [7.659, 0.048, 20.861], [7.659, 1.349, 22.862], [1.882, 2.754, 22.84], [1.904, 4.079, 20.856], [7.692, 5.38, 17.036], [7.671, 6.773, 18.895], [1.882, 8.168, 18.841], [1.906, 9.488, 16.867], [0.01, 5.473, 20.889], [7.662, 6.757, 22.891], [1.912, 8.129, 22.872], [1.904, 9.497, 20.864], [3.805, 10.86, 16.887], [3.862, 1.362, 18.876], [5.759, 2.736, 18.884], [5.766, 4.114, 17.017], [3.864, -0.004, 20.866], [3.864, 1.376, 22.856], [5.798, 2.724, 22.896], [5.78, 4.012, 20.893], [3.83, 5.463, 16.817], [3.849, 6.794, 18.848], [5.793, 8.131, 18.834], [5.772, 9.472, 16.847], [3.832, 5.435, 20.872], [3.862, 6.782, 22.84], [5.772, 8.101, 22.84], [5.781, 9.418, 20.847], [0.014, 0.007, 24.786], [7.664, 1.339, 26.775], [1.912, 2.783, 26.8], [1.89, 4.1, 24.812], [7.663, 0.037, 28.836], [7.657, 1.369, 30.817], [1.894, 2.755, 30.777], [1.911, 4.083, 28.796], [7.669, 5.438, 24.83], [7.661, 6.759, 26.77], [1.878, 8.165, 26.761], [1.889, 9.512, 24.807], [0.011, 5.474, 28.776], [7.66, 6.768, 30.778], [1.922, 8.119, 30.793], [1.911, 9.487, 28.793], [3.826, 10.846, 24.827], [3.864, 1.377, 26.799], [5.775, 2.745, 26.764], [5.794, 4.052, 24.824], [3.861, 0.008, 28.795], [3.868, 1.36, 30.802], [5.787, 2.738, 30.78], [5.773, 4.022, 28.773], [3.855, 5.416, 24.79], [3.859, 6.791, 26.794], [5.798, 8.131, 26.79], [5.796, 9.457, 24.807], [3.832, 5.447, 28.823], [3.866, 6.759, 30.817], [5.763, 8.113, 30.792], [5.773, 9.42, 28.795]]}, "run_times": ["r²SCAN+rVV10 relaxation of a strained layer in VASP, 2 runs (32 atoms): 1,487 to 1,673 s each on 16 vCPUs (AMD EPYC).", "r²SCAN and HSE06 levels of a strained layer in VASP, 2 runs (32 atoms): 818 to 2,183 s each on 16 vCPUs (AMD EPYC, Intel Xeon).", "r²SCAN levels of a strained layer, without and with spin–orbit coupling, in VASP, 2 runs (32 atoms): 591 to 742 s each on 16 vCPUs (AMD EPYC).", "r²SCAN relaxation of the superlattice in VASP (128 atoms): 1,220 s on 60 vCPUs (Intel Xeon)."]}